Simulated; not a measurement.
{"fragment": "H", "formula": "H", "covered_by": "I*, 14 in the cell, or 8.9 a nm²", "face": "IrSi(011)", "about": "Part of a network of reactions for the thermal atomic layer deposition of IrSi on itself. The slab was cut from the crystal at rev-vdW-DF2's lattice (a = 5.556, b = 3.295, c = 6.265 Å), and is 7.4 Å thick, with its lowest 50% of atoms held and Si outermost. In rev-vdW-DF2 it had the lowest surface energy, by only 1 to 3%, of 38 endings of 9 low-index faces that aren't polar, each in its smallest cell, at chemical potentials midway between those of the film's equilibria with its two neighbouring solids. In rev-vdW-DF2's tests of this slab with Cl, CO and an adatom, a finer k-mesh than the energies' moved an energy of adsorption by up to 0.03 eV (1.6%), and more held layers by 0.07 eV (4.1%), where the percentages are of those energies' mean size.", "method": "Plane-wave PAW DFT in our DFT code. rev-vdW-DF2 made the structures and vibrations, from starts that learned potentials proposed, and r²SCAN+rVV10, optB88-vdW and RPBE are single points on those structures. optB88-vdW is close kin to rev-vdW-DF2, so their agreement shows little. RPBE has no dispersion, so it binds large fragments too weakly, to the slab and to each other. A star marks what is adsorbed. Energies are electronic, with no zero-point energy unless they say so. PET-MAD ran with D3 dispersion. The slab is Ir48Si48, with its lowest 48 atoms held, in a cell of 1.57 nm² by 22.5 Å, with a dipole correction. Its k-mesh is 2×2 shifted for structures and 2×2 shifted for energies, which are extrapolated from a Gaussian smearing of 0.2 eV. Each energy had a search for lower electronic states. rev-vdW-DF2's also tested for a magnet, and the other methods have spin only where it found one. In a bond or a structure the slab's atoms are marked (s) and the layer's (l), and z is from the slab's highest atom under the layer alone. Atoms count as bonded within 1.22 times the sum of their covalent radii plus 0.1 Å, and hollows of different stacking aren't told apart. Wavenumbers are with the slab held still, so by the reduced mass the stretch of a bond to one of its atoms is too low, by up to about half where that atom is much the lighter. The layer is held still too, so the stretch of a heavy atom's bond to one of its light atoms can be several times too low. The layer's copies are spectators, and whatever the equation names is added to them. Every structure has that same count, which stay whole on the slab but are arranged anew, and its energy is taken against the layer alone, as its own search arranged it, which needn't be the lowest way. What is added can squeeze the spectators into the rest of a small cell, which can cost more than on a wide face at this coverage. Only a metal atom that is added, bare or in a complex, may bond to spectators, and not if one of its ligands is their like. Any other bond to one counts as another species, and so as another step. Whether such a layer would form, or last at a process's temperature, isn't tested here.", "the_layer_alone_in_rev-vdW-DF2": {"copies_by_their_bonds": {"I to 1 Si": 7, "I to 2 Ir": 4, "I to 2 Ir and 1 Si": 3}}, "known_errors": ["Against 9 binding energies of H, O and small molecules on Ru, Rh and Ir, derived from measurements, the mean absolute error was 0.33 eV (29% of the mean size) in rev-vdW-DF2, 0.49 (43%) in r²SCAN+rVV10, 0.33 (29%) in optB88-vdW and 0.29 (25%) in RPBE. In rev-vdW-DF2, all of them were too strong. RPBE's error is mostly that of NH₃ and two alkanes, which it binds too weakly or not at all. In rev-vdW-DF2, 7 differences between them of over 0.2 eV (0.61 on average) were 25% off, and 100% had the right sign. So rev-vdW-DF2 missed our pass mark (0.2 eV and 25%, with differences under 50% off and 85% right in sign). Trends between faces are barely tested. No measured case had a halogen, a precursor or a large ligand, or was on Mo or a compound.", "That check is of clean faces. Among spectators only two values were checked, water's binding among O on Ru and CO's barrier to burning among O on Rh (with 0.44 of a layer, against the measured 0.5), and the mean absolute error was 0.18 eV (20% of the mean size) in rev-vdW-DF2, 0.33 (37%) in r²SCAN+rVV10, 0.18 (21%) in optB88-vdW and 0.27 (30%) in RPBE. These are too few for a pass.", "A lower arrangement may exist. A fragment that is no step's reactant has seldom had such a start.", "Of 161 random states and tops on covered faces, a search twice as long from another seed found one lower by over 0.1 eV for 29 (18%), by 1.12 eV at most, and only a higher one for 25. It found one for 1 of the 2 that had none.", "In 14 random cases with no spin in the narrower cells, VASP's r²SCAN+rVV10 gave the saddles' heights over their two ends within 0.008 eV of this program's on average (1.0% of their mean size), and 0.04 eV at worst."], "search": "The learned potential PET-MAD relaxed 64 starts, and then 32 changes to the lowest. Some were set aside, as two spectators came within bonding distance (35 starts); it bonded to a spectator (4 starts); a spectator rose out of contact with the slab (4 starts). Another learned potential relaxed the lowest again. DFT relaxed 2 of the proposed structures.", "reaction": "0.5 H2(g) → H*", "its_energy_eV": {"covered": {"rev-vdW-DF2": -0.46, "r²SCAN+rVV10": -0.6, "optB88-vdW": -0.39, "RPBE": -0.27, "range": "0.33 eV, 77% of their mean size (0.21 eV without RPBE)", "signs": "agree"}, "clean": {"rev-vdW-DF2": -0.36, "r²SCAN+rVV10": -0.53, "optB88-vdW": -0.29, "RPBE": -0.23}}, "rise_from_the_clean_face_eV": {"rev-vdW-DF2": -0.1, "r²SCAN+rVV10": -0.07, "optB88-vdW": -0.1, "RPBE": -0.04, "range": "0.06 eV, of values near zero (0.03 eV without RPBE)", "signs": "agree"}, "in_rev-vdW-DF2": {"bonded": "H to 1 Ir", "bonded_on_the_clean_face": "H to 1 Ir", "bonds_to_the_slab_Å": {"H1–Ir(s)": [1.6]}, "bader_charge_e": -0.05, "work_function_eV": {"the_layer_alone": 4.94, "with_it": 4.92}, "wavenumbers_cm-1": "516 544 2141", "to_the_nearest_spectators_Å": ["H1–I(l) 3.10", "H1–I(l) 3.17", "H1–I(l) 3.29"], "structure_Å": "H1 0.00 0.00 0.42; Ir(s) -0.39 0.18 -1.12; I(l) -0.87 2.07 2.55; I(l) -2.14 -1.22 2.41; I(l) 2.48 2.00 1.27"}, "run_times": ["a search for a fragment's layers with the learned potential PET-MAD (116 atoms): 2,342 s on 16 vCPUs (AMD EPYC).", "anneals by molecular dynamics, and relaxations with a learned potential, and not DFT (110 atoms): 118 s on one shared H100.", "relaxations with a learned potential, and not DFT, 2 runs (110 to 111 atoms): 1 s each on one shared H100.", "rev-vdW-DF2 relaxation of a slab in our DFT code, 7 runs (110 to 111 atoms): 108 to 281 s each on 16 vCPUs (AMD EPYC, Intel Xeon).", "rev-vdW-DF2 single point on a slab in our DFT code, with a search for lower electronic states, 3 runs (110 to 111 atoms): 98 to 474 s each on 16 vCPUs (AMD EPYC, Intel Xeon).", "a search for a fragment's poses with the learned potential PET-MAD (97 atoms): 49 s on 16 vCPUs (AMD EPYC).", "a search for a fragment's poses among spectators with the learned potential PET-MAD (111 atoms): 447 s on 16 vCPUs (AMD EPYC).", "r²SCAN+rVV10 single point on a slab in our DFT code, with a search for lower electronic states, 2 runs (110 to 111 atoms): 182 to 279 s each on 16 vCPUs (AMD EPYC).", "optB88-vdW single point on a slab in our DFT code, with a search for lower electronic states, 2 runs (110 to 111 atoms): 51 to 69 s each on 16 vCPUs (AMD EPYC, Intel Xeon).", "RPBE single point on a slab in our DFT code, with a search for lower electronic states, 2 runs (110 to 111 atoms): 26 to 44 s each on 16 vCPUs (AMD EPYC).", "rev-vdW-DF2 force constants of an adsorbate by finite differences in our DFT code (111 atoms): 190 s on 16 vCPUs (Intel Xeon)."]}